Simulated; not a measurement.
{"formula": "Rb2Al2Si3O10", "space_group": "Fdd2", "property": "pair of antisites", "of": {"defect": "two of Al, Rb and Si on each other's sites", "charge": 0}, "method": {"name": "r²SCAN supercell, relaxed in a fixed cell", "program": "dft", "known_error": "It wasn't checked against measurement; in our tests larger cells changed it by up to 0.52 eV, and may change it by more where the two atoms aren't neighbours or leave their sites."}, "notes": ["Only the neutral defect was calculated, though in a crystal with a gap a charged one may cost less.", "An element's sites are numbered in the order in which the structure lists them.", "The remaining notes are on the crystal's structure and ground state.", "The gap in r²SCAN is typically 20 to 30% too narrow, by our tests."], "caution": "Some of these results are doubtful; see the notes after them.", "structure": {"cell": {"a": 17.266, "b": 18.605, "c": 6.522}, "sites": [["Rb", "16b", 0.0464, 0.187, 0], ["Al", "16b", 0.04, 0.0933, 0.4887], ["Si", "8a", 0, 0, 0.8714], ["Si", "16b", 0.1022, 0.4668, 0.7471], ["O", "16b", 0.0452, 0.0595, 0.7384], ["O", "16b", 0.0548, 0.4175, 0.9058], ["O", "16b", 0.0599, 0.1861, 0.4813], ["O", "16b", 0.0633, 0.459, 0.5171], ["O", "16b", 0.1033, 0.0501, 0.317]], "relaxed_in": "r²SCAN", "starting_structure": "a calculated one from the Materials Project"}, "values": {"energy_to_exchange_two_nearby_atoms_eV": null}, "ground_state": {"method": "r²SCAN", "program": "dft", "energy_above_hull_meV_per_atom": 14, "magnetic_order": "none"}, "notes_on_the_results": {"notes": ["Those differ slightly, which adds to the error of any difference between the runs, and can by itself fail a check.", "Its energy isn't settled. A pair that lies 10.53 eV above the cheapest fails a check. Of the 46 atoms over 5.0 Å away, it moves 12 by more than the 0.5 Å that is allowed. The largest such move is O's 1.32 Å, so the supercell may be too small for it, or the crystal unstable. The crystal itself has a lower form, into which the defect lets it relax. With both atoms back on their own sites, the supercell of 102 atoms relaxes to 4 meV per atom under the crystal, or 0.42 eV in all. There O has moved furthest, by 0.82 Å, and to within 0.1 Å the space group is C2. In a supercell of 102 atoms that repeats every 12.7 Å, the calculation gave 0.54 eV for the exchange of Al–Si1 (3.12 Å). A lone swap's energy in this crystal may be very different, so nothing here counts as a value. A learned potential (PET-OMat) finds the crystal itself ready to distort, which may be its own error, so DFT started from the undistorted crystal. Other minima weren't looked for, and one may be lower. Rb–Si2 (3.73 Å), Rb–Si2 (3.76 Å), Rb–Si2 (4.17 Å), Rb–Si1 (3.67 Å) and Rb–Si1 (3.79 Å) don't count, since on relaxing one of the two atoms goes back to its own site, or to another site of its element, or a like atom takes the site that it left."]}, "run_times": {"this_property": ["The learned potential PET-OMat, relaxations of a supercell with an antisite pair, 2 runs (102 atoms): 2.0 min (3 defect positions) and 3.0 min (12 defect positions) on 16 vCPUs (AMD EPYC).", "r²SCAN relaxation in a fixed cell, 20 runs (102 atoms, 4 k-points): from 17 s (2 steps) to 3.5 min (43 steps) on 16 vCPUs, summing to 32 min.", "r²SCAN single point, 31 runs: from 15 s (34 atoms, 48 k-points) to 57 s (102 atoms, 16 k-points) on 16 vCPUs (AMD EPYC), summing to 18 min.", "r²SCAN single point (34 atoms, 12 k-points): 12 s on 4 vCPUs (AMD EPYC).", "r²SCAN single point, 3 runs (102 atoms, 4 k-points, spin-polarised): 2.3 to 3.2 min each on 16 vCPUs (AMD EPYC), summing to 8.0 min.", "Together these used 17 vCPU-hours.", "Its runs, timed or not, include those on the perfect crystal."]}}